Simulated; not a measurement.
{"formula": "BaSrOTe", "space_group": "P4/nmm", "property": "Seebeck coefficient against doping and temperature", "of": {"carriers": "electrons"}, "method": {"name": "Boltzmann equation at a constant relaxation time, on HSE06's bands with spin–orbit coupling", "program": "The DFT code and BoltzTraP2 26.3.1", "known_error": "In our only tests with gaps over 1 eV in r²SCAN, on three oxides and TiCoSb, whose gaps reach 2.2 eV, it fell short of all 14 measured coefficients, typically by a third. Our tests had bands that were fitted to HSE06's levels at fewer k-points. Our checks add no k-points between the lines that a note describes, so a value can occasionally be off by several times what they show, above all where many bands cross near an edge, as in a supercell."}, "notes": ["Each mass is that of one parabolic band with as many electrons and the same conductivity or Seebeck coefficient.", "The values without an axis are for grains of all orientations side by side.", "While one sign of carrier conducts, the coefficient depends on how the relaxation time changes with energy, and not on its length. The second set of values has scattering in proportion to the density of states, which in doped crystals missed measurements by more, nearly always falling short, and sometimes had the wrong sign.", "The highest power factor is sought among the dopings of 10¹⁷ to 10²¹ per cm³ that give the coefficient the carriers' own sign, and leave the Fermi level within 0.5 eV of the gap.", "Doping only moves the Fermi level in the static crystal's bands, which is crude at 10²¹ per cm³. Phonon drag and polarons are left out, and whether the crystal can be so doped or so heated isn't calculated.", "The remaining notes are on the crystal's structure and ground state.", "The gap in r²SCAN+rVV10 is typically 20 to 30% too narrow, by our tests.", "With spin–orbit coupling a gap in r²SCAN+rVV10 is usually too narrow, so it needn't be nearer the real one than the gap without."], "caution": "Some of these results are doubtful; see the notes after them.", "structure": {"origin_choice": 2, "cell": {"a": 4.876, "c": 9.832}, "sites": [["Ba", "2c", 0.25, 0.25, 0.3284], ["Sr", "2a", 0.75, 0.25, 0], ["O", "2c", 0.25, 0.25, 0.0764], ["Te", "2c", 0.25, 0.25, 0.706]], "relaxed_in": "r²SCAN+rVV10", "starting_structure": "a calculated one from the Open Quantum Materials Database"}, "values": {"net_doping_per_cm3": [1e+18, 1e+19, 1e+20, 1e+21], "seebeck_coefficient_microvolt_per_K": {"300 K": [-385, -196, -62, null], "600 K": [-477, -282, -112, null], "900 K": [-529, -333, -150, null]}, "seebeck_coefficient_with_scattering_by_density_of_states_microvolt_per_K": {"300 K": [-338, -154, -33, null], "600 K": [-426, -232, -76, null], "900 K": [-479, -284, -113, null]}, "seebeck_coefficient_by_axis_microvolt_per_K": {"a": {"300 K": [-386, -197, -64, null], "600 K": [-479, -284, -116, null], "900 K": [-533, -336, -154, null]}, "c": {"300 K": [-381, -192, -42, null], "600 K": [-456, -259, -72, null], "900 K": [-491, -293, -98, null]}}, "conductivity_over_relaxation_time_1e18_per_ohm_m_s": {"300 K": [0.077, 0.76, 7.1, null], "600 K": [0.074, 0.73, 6.8, null], "900 K": [0.07, 0.69, 6.6, null]}, "conductivity_over_relaxation_time_by_axis_1e18_per_ohm_m_s": {"a": {"300 K": [0.1, 1.0, 9.7, null], "600 K": [0.1, 0.99, 9.4, null], "900 K": [0.096, 0.96, 9.2, null]}, "c": {"300 K": [0.024, 0.23, 1.9, null], "600 K": [0.021, 0.2, 1.6, null], "900 K": [0.017, 0.17, 1.3, null]}}, "fermi_level_above_the_conduction_band_bottom_eV": {"300 K": [-0.05, 0.02, 0.17, null], "600 K": [-0.16, -0.03, 0.15, null], "900 K": [-0.29, -0.1, 0.13, null]}, "conductivity_mass_in_electron_masses": {"300 K": [0.36, 0.37, 0.4, null], "600 K": [0.38, 0.39, 0.41, null], "900 K": [0.4, 0.41, 0.43, null]}, "seebeck_mass_in_electron_masses": {"300 K": [0.43, 0.43, 0.45, null], "600 K": [0.44, 0.44, 0.45, null], "900 K": [0.44, 0.44, 0.44, null]}, "highest_power_factor_over_relaxation_time_1e10_W_per_m_K2_s": {"300 K": 3.3, "600 K": 8.9, "900 K": 15}, "doping_at_that_power_factor_per_cm3": {"300 K": 3e+19, "600 K": 7e+19, "900 K": 1e+20}, "seebeck_coefficient_at_that_power_factor_microvolt_per_K": {"300 K": -132, "600 K": -139, "900 K": -150}, "gap_of_these_bands_eV": 2.21}, "ground_state": {"method": "r²SCAN+rVV10", "program": "dft", "energy_above_hull_meV_per_atom": 46, "magnetic_order": "none"}, "notes_on_the_results": {"notes": ["HSE06's levels were calculated at every k-point. A rough fit to them, from r²SCAN's bands, served only to choose the first of those k-points.", "The bands have a gap of 2.21 eV, against a gap of 1.83 eV in r²SCAN with spin–orbit coupling.", "Within 0.3 eV of their bottom, the conduction bands have minima at Γ (one valley).", "The sums count the calculated bands' states within 1.2 eV of the band edges, with BoltzTraP2's limit on the Fermi function's argument (fd._FD_XMAX) set to 60. For the second set, our script finds the mean squared velocity at each energy in bins of 0.005 meV, on up to eight randomly shifted k-meshes.", "BoltzTraP2 interpolated the bands from 429 k-points that symmetry leaves distinct, and misses further points near the edges by about 1 meV. The crystal's lattice planes lie up to 9.8 Å apart, so each k-point near a band edge was put on a line of 12 across the zone, at right angles to those planes. As a check, the sums were repeated with lines of half as many, and with a Fourier series that is smoother from one line to the next, each time with other random shifts. That changes the given tables of Seebeck coefficients and conductivities by 1% or less, with a coefficient's size taken as at least 86 μV/K and at most 500.", "A null Seebeck coefficient at one doping is where the Fermi level would lie over 0.5 eV beyond the gap, which wasn't calculated."]}, "run_times": {"this_property": ["r²SCAN single point, 2 runs (8 atoms): 8 s (75 k-points) and 13 s (192 k-points) on 4 vCPUs (AMD EPYC).", "r²SCAN single point with band energies, 2 runs (8 atoms, 75 k-points): 7 s (bands at 10 k-points) and 12 s (bands at 46 k-points) on 4 vCPUs (AMD EPYC).", "r²SCAN+SOC single point with band energies, 3 runs (8 atoms, 75 k-points): from 20 s (bands at 30 k-points) to 46 s (bands at 121 k-points) on 16 vCPUs (Intel Xeon), summing to 91 s.", "r²SCAN+SOC single point with band energies, 2 runs (8 atoms, 75 k-points): 13 s (bands at 7 k-points) and 21 s (bands at 6 k-points) on 4 vCPUs (Intel Xeon).", "Gaussian-process model of a hybrid's correction to the bands, 4 runs: 1 to 2 s each on 4 vCPUs (AMD EPYC), summing to 7 s.", "HSE06+SOC single point with band energies, 3 runs (8 atoms, 16 k-points, light settings): from 72 s (bands at 20 k-points) to 1.8 min (bands at 28 k-points) on 16 vCPUs, summing to 4.7 min.", "HSE06+SOC single point with band energies, 3 runs (8 atoms, 16 k-points, light settings): from 11 min to 13 min (both of those: bands at 149 k-points) on 16 vCPUs (Intel Xeon), summing to 36 min.", "BoltzTraP2, band interpolation and Boltzmann transport, 3 runs (8 atoms, 8 bands): from 12 s (283 irreducible k-points) to 16 s (429 irreducible k-points) on 4 vCPUs (AMD EPYC), summing to 41 s.", "BoltzTraP2, band interpolation and search for valleys (8 atoms, 8 bands, 131 irreducible k-points): 3 s on 4 vCPUs (AMD EPYC).", "Together these used 11 vCPU-hours."]}}